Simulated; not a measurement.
{"formula": "Ca5Ga2As6", "space_group": "Pbam", "property": "Seebeck coefficient against doping and temperature", "of": {"carriers": "holes"}, "method": {"name": "Boltzmann equation at a constant relaxation time, on HSE06's bands with spin–orbit coupling, as our own script fitted them to its levels and r²SCAN's", "program": "The DFT code and BoltzTraP2 26.3.1", "known_error": "In our tests on 16 doped crystals with gaps under 1 eV in r²SCAN, it missed 66 measured coefficients by 20 μV/K in the median, and nine in ten by under 70. Our checks add no k-points between the lines that a note describes, so a value can occasionally be off by several times what they show, above all where many bands cross near an edge, as in a supercell."}, "notes": ["Each mass is that of one parabolic band with as many holes and the same conductivity or Seebeck coefficient. Those are of the holes alone, and count the undoped crystal's own among them.", "While one sign of carrier conducts, the coefficient depends on how the relaxation time changes with energy, and not on its length. The second set of values has scattering in proportion to the density of states, which in doped crystals missed measurements by more, nearly always falling short, and sometimes had the wrong sign.", "The highest power factor is sought among the dopings of 10¹⁷ to 10²¹ per cm³ that give the coefficient the carriers' own sign, and leave the Fermi level within 0.5 eV of the gap.", "Doping only moves the Fermi level in the static crystal's bands, which is crude at 10²¹ per cm³. Phonon drag and polarons are left out, and whether the crystal can be so doped or so heated isn't calculated."], "caution": "Some of these results are doubtful; see the notes after them.", "values": {"net_doping_per_cm3": [1e+18, 1e+19, 1e+20, 1e+21], "seebeck_coefficient_microvolt_per_K": {"300 K": [543, 346, 156, 7], "600 K": [586, 408, 211, 24], "900 K": [67, 398, 238, 45]}, "seebeck_coefficient_with_scattering_by_density_of_states_microvolt_per_K": {"300 K": [507, 312, 141, 4], "600 K": [548, 403, 212, 13], "900 K": [-113, 362, 241, 25]}, "seebeck_coefficient_by_axis_microvolt_per_K": {"a": {"300 K": [508, 312, null, null], "600 K": [null, null, null, 124], "900 K": [-225, 350, null, 182]}, "b": {"300 K": [525, 328, 135, 8], "600 K": [510, 379, 181, 33], "900 K": [-306, 270, 209, 64]}, "c": {"300 K": [546, 349, 160, 6], "600 K": [597, 412, 214, 21], "900 K": [189, 413, 240, 39]}}, "conductivity_over_relaxation_time_1e18_per_ohm_m_s": {"300 K": [0.058, 0.58, 5.5, 37], "600 K": [0.053, 0.52, 5.0, 36], "900 K": [0.18, 0.51, 4.7, 34]}, "conductivity_over_relaxation_time_by_axis_1e18_per_ohm_m_s": {"a": {"300 K": [0.0035, 0.034, null, null], "600 K": [null, null, null, 2.5], "900 K": [0.018, 0.027, null, 3.4]}, "b": {"300 K": [0.022, 0.22, 1.9, 5.0], "600 K": [0.017, 0.16, 1.5, 5.9], "900 K": [0.12, 0.15, 1.2, 6.5]}, "c": {"300 K": [0.15, 1.5, 14, 100], "600 K": [0.14, 1.4, 13, 99], "900 K": [0.41, 1.3, 13, 93]}}, "undoped_seebeck_coefficient_microvolt_per_K": {"600 K": -130, "900 K": -84}, "undoped_seebeck_coefficient_with_scattering_by_density_of_states_microvolt_per_K": {"600 K": -399, "900 K": -229}, "undoped_seebeck_coefficient_by_axis_microvolt_per_K": {"a": {"600 K": -485, "900 K": -322}, "b": {"600 K": -507, "900 K": -384}, "c": {"600 K": null, "900 K": 43}}, "undoped_conductivity_over_relaxation_time_1e18_per_ohm_m_s": {"600 K": 0.012, "900 K": 0.19}, "undoped_conductivity_over_relaxation_time_by_axis_1e18_per_ohm_m_s": {"a": {"600 K": 0.0016, "900 K": 0.021}, "b": {"600 K": 0.01, "900 K": 0.15}, "c": {"600 K": 0.025, "900 K": 0.39}}, "undoped_carriers_of_each_sign_per_cm3": {"600 K": 9.2e+16, "900 K": 1.6e+18}, "fermi_level_below_the_valence_band_top_eV": {"300 K": [-0.1, -0.04, 0.04, 0.31], "600 K": [-0.25, -0.13, 0.0, 0.31], "900 K": [-0.36, -0.24, -0.05, 0.3]}, "conductivity_mass_in_electron_masses": {"300 K": [0.49, 0.49, 0.51, 0.77], "600 K": [0.54, 0.54, 0.56, 0.79], "900 K": [0.59, 0.59, 0.6, 0.82]}, "seebeck_mass_in_electron_masses": {"300 K": [1.5, 1.5, 1.4, null], "600 K": [1.2, 1.2, 1.1, 0.4], "900 K": [1.0, 1.0, 0.95, 0.51]}, "highest_power_factor_over_relaxation_time_1e10_W_per_m_K2_s": {"300 K": 14, "600 K": 23, "900 K": 29}, "doping_at_that_power_factor_per_cm3": {"300 K": 9e+19, "600 K": 1e+20, "900 K": 2e+20}, "seebeck_coefficient_at_that_power_factor_microvolt_per_K": {"300 K": 162, "600 K": 178, "900 K": 185}, "gap_of_these_bands_eV": 0.69}, "structure": {"cell": {"a": 11.38, "b": 13.171, "c": 4.144}, "sites": [["Ca", "2a", 0, 0, 0], ["Ca", "4g", 0.0888, 0.2518, 0], ["Ca", "4g", 0.175, 0.5145, 0], ["Ga", "4h", 0.1723, 0.7121, 0.5], ["As", "4g", 0.1613, 0.8185, 0], ["As", "4h", 0.019, 0.407, 0.5], ["As", "4h", 0.1561, 0.0976, 0.5]], "relaxed_in": "r²SCAN", "starting_structure": "a measured one from the Crystallography Open Database"}, "ground_state": {"method": "r²SCAN", "program": "dft", "energy_above_hull_meV_per_atom": 0, "magnetic_order": "none"}, "notes_on_the_results": {"notes": ["The bands are r²SCAN's, corrected by a fit to HSE06's own levels at 34 k-points. Near the edges the fit misses a point that is left out of it by about 3 meV, on average.", "The bands have a gap of 0.69 eV, against a gap of 0.38 eV in r²SCAN with spin–orbit coupling. HSE06 was made self-consistent on a thin k-mesh, which can widen a narrow gap by about 0.05 eV.", "The sums count the calculated bands' states within 1.2 eV of the band edges, with BoltzTraP2's limit on the Fermi function's argument (fd._FD_XMAX) set to 60. For the second set, our script finds the mean squared velocity at each energy in bins of 0.005 meV, on up to eight randomly shifted k-meshes.", "BoltzTraP2 interpolated the bands from 500 k-points that symmetry leaves distinct, and misses further points near the edges by about 1 meV. The crystal's lattice planes lie up to 13.2 Å apart, so each k-point near a band edge was put on a line of 16 across the zone, at right angles to those planes. As a check, the sums were repeated with lines of half as many, and with a Fourier series that is smoother from one line to the next, each time with other random shifts. That changes the given tables of Seebeck coefficients and conductivities by 4% or less, with a coefficient's size taken as at least 86 μV/K and at most 500. Any that it changes by over 5%, or doesn't give, is null, as is an axis's coefficient wherever its conductivity is. So is any mass or power factor that rests on one, or itself changes by over 10%, or whose best doping isn't settled. The values along an axis are null wherever it conducts under 2% as well as the best, since the fit's errors of a few meV can exceed the bands' own dispersion along it. A Seebeck mass is also null where the coefficient is under 10 μV/K in size.", "The undoped crystal's own electrons and holes change the coefficient by 10 μV/K or more up to 10¹⁸ per cm³ at 600 K and up to 10¹⁹ at 900 K, and the second set's often at heavier doping and lower temperature too. Those values hang on the gap, and on giving electrons and holes the same relaxation time.", "The undoped values hang on the gap, and the coefficient above all on the assumption that electrons and holes have the same relaxation time. At 600 K they hold only for a perfect crystal, since a real one's defects can outnumber so few carriers. At 300 K so few carriers cross the gap that they aren't given.", "The values without an axis are for grains of all orientations side by side. It can conduct under 5% as well along a and along b as it does at best, so the coefficient there is of little use, and a few carriers of the other sign can set it.", "The remaining notes are on the crystal's structure and ground state.", "In r²SCAN, a gap as narrow as this crystal's is often half the real one, or less."]}, "run_times": {"this_property": ["r²SCAN+SOC single point with band energies, 7 runs (26 atoms, 32 k-points): from 48 s (bands at 33 k-points) to 4.2 min (bands at 27 k-points) on 16 vCPUs, summing to 12 min.", "Gaussian-process model of a hybrid's correction to the bands, 3 runs: 1 to 2 s each on 4 vCPUs (AMD EPYC), summing to 4 s.", "HSE06+SOC single point with band energies, 5 runs (26 atoms, 6 k-points, bands at 6 k-points, light settings): 3.5 to 4.9 min each on 32 vCPUs (Intel Xeon), summing to 21 min.", "r²SCAN+SOC single point with band energies, 8 runs (26 atoms, 32 k-points): from 2.4 min (bands at 47 k-points) to 10 min (bands at 46 k-points) on 16 vCPUs (Intel Xeon), summing to 45 min.", "BoltzTraP2, band interpolation and Boltzmann transport, 3 runs (26 atoms, 16 bands): from 23 s to 30 s (both of those: 500 irreducible k-points) on 4 vCPUs (AMD EPYC), summing to 79 s.", "Together these used 27 vCPU-hours."]}}